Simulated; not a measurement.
{"material": "VB₂ on 4H-SiC(0001)", "family": "contacts to silicon carbide", "design": {"semiconductor": "4H-SiC", "face": "(0001)", "contact": "VB2"}, "name": "VB₂ on 4H-SiC(0001)", "semiconductor": "4H-SiC", "semiconductor_face": "(0001)", "contact": "VB2", "contact_structure": "relaxed from COD 2107290", "contact_space_group": "P6/mmm", "spin": "none, so any magnetic order is left out", "terminating_element": null, "segregated_element": null, "method": "Periodic cells of alternating semiconductor and contact, each with two interfaces and its own orientation of the contact, which takes the strain. The learned potential PET-MAD chose each cell's endings and arrangement. Our DFT code then relaxed all but the semiconductor's middle in r²SCAN (PAW, 480 eV). A barrier joins r²SCAN's Fermi level to the bulk's HSE06 band edges through the electrostatic potential in that middle, with spin–orbit coupling in the valence edge. It is the named face's, and the interface energy is the mean of that face's and the opposite one's. The interface energy is against the bulk semiconductor and the strained contact, whose strain energy is the learned potential's, at the chemical potentials given, which are in the middle of any range that is left free, and against the pure element for any added atoms. That with no reservoir has each cell at the potentials that favour it least, of those that the two crystals allow. A relaxation has settled once its forces are under 0.12 eV/Å and the next step promises under 0.03 eV, or once they are under 0.35 eV/Å and two steps have gained under 0.03 eV.", "check_against_measurements": {"summary": "This method failed its comparison with measurements on such contacts. Against 8 published barriers of cleanly laid or reacted contacts on bare 6H-SiC, it was 0.39 eV off (root mean square), and 0.18 eV too high on average. Seven more, on oxygen-covered 3C-SiC, were 0.71 eV too low. Over all 15, the difference between two contacts was 0.51 eV off, which is worse than the 0.41 eV of predicting none, and had the right sign in only 12 of 23 pairs that differ by 0.2 eV or more. Most compounds, and interface energies, are unchecked. The calculated gaps are 0.11 to 0.14 eV under the measured ones in Hara's thesis (Kyoto University). So these values are this method's, and aren't known to be a real contact's.", "properties": {}}, "notes": ["with one cell, the barrier is that of the arrangement found, and another search could give a different one", "on this polar face the barrier is rough, as the potential's slope in the semiconductor's middle is followed in a straight line to the face", "every interface is clean and at 0 K; the search lets the outer 3 to 4 Å of each crystal mix, which for a reactive metal can take up most or all of the contact, as that may be only 11 Å thick", "the search is short and can miss the lowest arrangement, and the barriers have no image lowering or band bending", "the k-mesh is shifted to leave out the zone's centre, so states at a band's very edge aren't sampled; a negative barrier means that the Fermi level lies in the band, and its size is rough", "VASP supplied the band edges' small steps from the k-mesh to the true extrema, and the spin–orbit shift", "the search could add or remove outer atoms, so the element that meets the contact needn't be the one that usually ends this face"], "electron_barrier_eV": 0.36, "hole_barrier_eV": 2.78, "hse06_band_gap_eV": 3.14, "interface_energy_J_per_m2": 1.36, "interface_energy_with_no_reservoir_J_per_m2": 2.84, "values_are": "means over the cells", "cells_without_a_result": 0, "barrier_standard_error_eV": 0.27, "barrier_standard_error_is": "from the 0.27 eV by which such a contact's cells usually scatter", "chemical_potentials_against_the_elements_eV": {"Si": -0.36, "C": -0.36, "V": -1.16, "B": -0.58}, "cells": [{"contact_face": "(0001)", "contact_strains_percent": [3.0, 3.0], "area_angstrom2": 24.6, "formula": "C27B24Si30V15", "electron_barrier_eV": 0.36, "hole_barrier_eV": 2.78, "interface_energy_J_per_m2": 1.36, "rough_electron_barrier_at_the_opposite_face_eV": 0.88, "k_mesh": [6, 6, 1], "largest_force_eV_per_angstrom": 0.117, "relaxation_settled": true, "thickest_mixed_layer_angstrom": 0.0, "contact_atoms": 39, "contact_atoms_over_3.6_angstrom_from_the_semiconductors": 24, "structure_from_the_learned_potential": {"lattice_angstrom": [[0.0, 5.327, 0.0], [-4.614, -2.664, 0.0], [-1.532, -0.876, 38.039]], "species": ["V", "V", "V", "B", "B", "B", "B", "B", "B", "V", "V", "V", "Si", "Si", "Si", "C", "C", "C", "Si", "Si", "Si", "C", "C", "C", "Si", "Si", "Si", "C", "C", "C", "Si", "Si", "Si", "C", "C", "C", "Si", "Si", "Si", "C", "C", "C", "Si", "Si", "Si", "C", "C", "C", "Si", "Si", "Si", "C", "C", "C", "Si", "Si", "Si", "C", "C", "C", "Si", "Si", "Si", "C", "C", "C", "Si", "Si", "Si", "V", "V", "V", "B", "B", "B", "B", "B", "B", "V", "V", "V", "B", "B", "B", "B", "B", "B", "V", "V", "V", "B", "B", "B", "B", "B", "B"], "cartesian_positions_angstrom": [[-1.541, 0.883, -16.919], [-4.617, 0.883, -16.919], [-3.079, 3.547, -16.919], [-3.08, -0.005, -15.381], [-1.542, 2.659, -15.381], [-4.618, 2.659, -15.381], [-4.618, -0.892, -15.36], [-3.08, 1.772, -15.36], [-1.542, 4.435, -15.36], [-3.079, 3.548, -13.982], [-4.617, 0.884, -13.983], [-1.541, 0.884, -13.982], [-4.614, 2.66, -12.248], [-3.076, -0.003, -12.248], [-1.538, 2.661, -12.248], [-4.615, 2.661, -10.391], [-1.539, 2.661, -10.391], [-3.077, -0.002, -10.391], [-3.077, 1.774, -9.758], [-1.539, 4.437, -9.758], [-4.614, -0.891, -9.758], [-3.076, 1.774, -7.883], [-1.539, 4.437, -7.883], [-4.614, -0.889, -7.883], [-1.538, 0.886, -7.239], [-3.076, 3.55, -7.239], [-4.614, 0.886, -7.239], [-1.538, 0.886, -5.352], [-3.076, -1.775, -5.352], [-4.612, 0.887, -5.352], [-4.614, -0.889, -4.721], [-1.537, 4.438, -4.721], [-3.075, 1.776, -4.721], [-4.614, -0.888, -2.836], [-1.538, 4.44, -2.836], [-3.076, 1.776, -2.836], [-3.076, 0.0, -2.205], [0.0, 0.0, -2.205], [-1.538, 2.664, -2.205], [-3.076, 0.0, -0.312], [0.0, 0.0, -0.312], [-1.538, 2.664, -0.312], [-4.614, -0.888, 0.312], [-1.538, 4.44, 0.312], [-3.076, 1.776, 0.312], [-4.614, -0.888, 2.199], [-1.538, 4.44, 2.199], [-3.076, 1.776, 2.199], [-1.538, 0.888, 2.83], [-3.076, -1.776, 2.83], [-4.614, 0.888, 2.83], [-1.537, 0.889, 4.735], [-3.075, -1.775, 4.735], [-4.613, 0.889, 4.735], [-4.613, -0.887, 5.345], [-1.537, 4.44, 5.345], [-3.075, 1.776, 5.345], [-1.537, 4.44, 7.252], [-3.075, 1.778, 7.252], [-4.611, -0.886, 7.252], [-4.614, 2.665, 7.864], [-1.536, 2.664, 7.864], [-3.074, 0.002, 7.864], [-3.078, 0.002, 9.779], [-1.54, 2.666, 9.779], [-4.616, 2.666, 9.779], [-4.615, -0.886, 10.375], [-3.077, 1.778, 10.375], [-1.539, 4.441, 10.375], [-3.076, 0.004, 12.229], [-1.538, 2.668, 12.229], [-4.614, 2.668, 12.229], [-1.537, 0.893, 13.604], [-4.613, 0.893, 13.604], [-3.075, 3.556, 13.604], [-3.075, 1.78, 13.636], [-4.613, -0.883, 13.636], [-1.537, 4.444, 13.636], [-3.074, 0.005, 15.159], [-4.612, 2.668, 15.159], [-1.536, 2.668, 15.159], [-3.075, 1.781, 16.638], [-4.613, 0.893, 16.637], [-4.612, -0.883, 16.638], [-1.537, 0.893, 16.637], [-1.537, 4.445, 16.638], [-3.075, 3.557, 16.637], [-4.612, 2.67, 18.144], [-1.536, 2.67, 18.144], [-3.074, 0.006, 18.144], [-3.074, 1.782, 19.647], [-4.612, 0.894, 19.647], [-4.612, -0.882, 19.647], [-1.536, 0.894, 19.647], [-1.536, 4.446, 19.647], [-3.074, 3.558, 19.647]]}, "structure_relaxed_in_r2scan": {"lattice_angstrom": [[0.0, 5.327, 0.0], [-4.614, -2.664, 0.0], [-1.539, -0.88, 37.983]], "species": ["V", "V", "V", "B", "B", "B", "B", "B", "B", "V", "V", "V", "Si", "Si", "Si", "C", "C", "C", "Si", "Si", "Si", "C", "C", "C", "Si", "Si", "Si", "C", "C", "C", "Si", "Si", "Si", "C", "C", "C", "Si", "Si", "Si", "C", "C", "C", "Si", "Si", "Si", "C", "C", "C", "Si", "Si", "Si", "C", "C", "C", "Si", "Si", "Si", "C", "C", "C", "Si", "Si", "Si", "C", "C", "C", "Si", "Si", "Si", "V", "V", "V", "B", "B", "B", "B", "B", "B", "V", "V", "V", "B", "B", "B", "B", "B", "B", "V", "V", "V", "B", "B", "B", "B", "B", "B"], "cartesian_positions_angstrom": [[-1.535, 0.884, -16.922], [-4.61, 0.884, -16.922], [-3.072, 3.548, -16.922], [-3.074, -0.003, -15.407], [-1.536, 2.66, -15.407], [-4.612, 2.66, -15.407], [-4.612, -0.891, -15.373], [-3.074, 1.773, -15.373], [-1.536, 4.437, -15.373], [-3.076, 3.55, -13.992], [-4.614, 0.886, -13.992], [-1.538, 0.886, -13.992], [-4.615, 2.663, -12.266], [-3.077, -0.001, -12.266], [-1.539, 2.663, -12.266], [-4.614, 2.663, -10.384], [-1.539, 2.663, -10.384], [-3.077, -0.001, -10.384], [-3.077, 1.775, -9.765], [-1.539, 4.439, -9.765], [-4.615, -0.888, -9.765], [-3.076, 1.775, -7.876], [-1.539, 4.439, -7.876], [-4.614, -0.888, -7.876], [-1.538, 0.888, -7.245], [-3.077, 3.551, -7.245], [-4.614, 0.888, -7.245], [-1.538, 0.888, -5.35], [-3.076, -1.776, -5.35], [-4.614, 0.888, -5.35], [-4.614, -0.888, -4.726], [-1.538, 4.44, -4.726], [-3.076, 1.776, -4.726], [-4.614, -0.888, -2.836], [-1.538, 4.44, -2.836], [-3.076, 1.776, -2.836], [-3.076, 0.0, -2.205], [0.0, 0.0, -2.205], [-1.538, 2.664, -2.205], [-3.076, 0.0, -0.312], [0.0, 0.0, -0.312], [-1.538, 2.664, -0.312], [-4.614, -0.888, 0.312], [-1.538, 4.44, 0.312], [-3.076, 1.776, 0.312], [-4.614, -0.888, 2.199], [-1.538, 4.44, 2.199], [-3.076, 1.776, 2.199], [-1.538, 0.888, 2.83], [-3.076, -1.776, 2.83], [-4.614, 0.888, 2.83], [-1.538, 0.889, 4.728], [-3.076, -1.775, 4.728], [-4.614, 0.889, 4.728], [-4.614, -0.887, 5.348], [-1.538, 4.44, 5.348], [-3.076, 1.777, 5.348], [-1.539, 4.442, 7.244], [-3.076, 1.778, 7.244], [-4.614, -0.886, 7.244], [-4.614, 2.666, 7.868], [-1.538, 2.666, 7.868], [-3.076, 0.002, 7.868], [-3.076, 0.003, 9.758], [-1.538, 2.667, 9.757], [-4.614, 2.667, 9.758], [-4.614, -0.885, 10.387], [-3.076, 1.779, 10.387], [-1.538, 4.443, 10.387], [-3.076, 0.004, 12.242], [-1.538, 2.667, 12.242], [-4.614, 2.667, 12.242], [-1.536, 0.891, 13.63], [-4.612, 0.891, 13.63], [-3.074, 3.555, 13.63], [-3.076, 1.779, 13.645], [-4.613, -0.884, 13.645], [-1.538, 4.443, 13.645], [-3.073, 0.003, 15.164], [-4.611, 2.666, 15.164], [-1.535, 2.666, 15.164], [-3.073, 1.779, 16.627], [-4.612, 0.891, 16.629], [-4.611, -0.885, 16.627], [-1.536, 0.891, 16.629], [-1.536, 4.442, 16.627], [-3.074, 3.555, 16.629], [-4.612, 2.667, 18.115], [-1.536, 2.667, 18.115], [-3.074, 0.004, 18.115], [-3.073, 1.779, 19.61], [-4.613, 0.892, 19.603], [-4.611, -0.885, 19.61], [-1.537, 0.892, 19.603], [-1.536, 4.443, 19.61], [-3.075, 3.556, 19.603]]}}], "notes_on_the_results": {"notes": ["the search could add or remove atoms at the chemical potentials given, as if from a reservoir, and the interface energy includes what that gained; had the two crystals been their only source, with pure elements left over, the same cells would give 2.84 J/m², or less if those elements reacted in turn"]}, "run_times": ["structure search with the learned potential PET-MAD, 3 runs (96 to 210 atoms): 408 to 1,201 s each on 16 vCPUs (AMD EPYC, Intel Xeon).", "r²SCAN relaxation in our DFT code (96 atoms): 82 s on 16 vCPUs (AMD EPYC).", "r²SCAN single point in our DFT code (96 atoms): 237 s on 16 vCPUs (AMD EPYC)."]}